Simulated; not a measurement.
{"formula": "Si3N4", "space_group": "Fd-3m", "property": "sound speeds, the Debye temperature, and rough estimates of the thermal conductivity", "method": {"name": "Christoffel's equation for sound, starting from the crystal as relaxed in rVV10", "program": "VASP 6.6.1", "run_in": "rVV10", "by_quantity": ["Debye temperature, longitudinal speed of sound, transverse speed of sound: rVV10, from the elastic constants"], "in_general": "The elastic constants, from strained cells in the ground state's own method, give the speeds and the Debye temperature. Cahill's model gives the conductivity of a glass, and Slack's formula a rough one for the crystal, with no scattering calculated and the anharmonicity guessed from Poisson's ratio. In our test on 51 measured crystals, with r²SCAN's elastic constants, Slack's was typically off by a factor of 2.6, either way. The ground state's own program gives the stresses. Our own scripts fit the elastic constants to them, and apply the published formulas."}, "structure": {"origin_choice": 2, "cell": {"a": 7.828}, "sites": [["Si", "8a", 0.125, 0.125, 0.125], ["Si", "16d", 0.5, 0.5, 0.5], ["N", "32e", 0.2574, 0.2574, 0.2574]], "relaxed_in": "rVV10", "starting_structure": "a calculated one from the Open Quantum Materials Database"}, "values": {"longitudinal_sound_speed_of_a_polycrystal_in_km/s": 12.43, "shear_sound_speed_of_a_polycrystal_in_km/s": 7.89, "Debye_mean_of_the_sound_speeds_in_km/s": 8.58, "highest_sound_speed_in_any_direction_in_km/s": 13.49, "lowest_sound_speed_in_any_direction_in_km/s": 6.38, "acoustic_impedance_of_a_polycrystal_in_MRayl": 48.3, "Debye_temperature_from_the_elastic_constants_in_K": 1248, "least_lattice_thermal_conductivity_at_300_K_by_Cahill's_model_in_W/(m_K)": 1.82, "lattice_thermal_conductivity_at_300_K_by_Slack's_formula_in_W/(m_K)": 115.4}, "notes_on_the_results": {"notes": ["Sound, from the elastic constants by VASP's rVV10: in a polycrystal 12.43 km/s lengthwise and 7.89 in shear, from a bulk modulus of 278 GPa, a shear modulus of 242 GPa and a density of 3.89 g/cm³. Its acoustic impedance is 48.3 MRayl.", "The three waves' speeds in km/s are 11.21, 9.11 and 9.11 along a. Over all directions they range from 6.38 to 13.49.", "Debye temperature: 1248 K, from a mean speed of 8.58 km/s, which is over the single crystal's directions and weights the slowest waves most.", "Cahill's model gives 1.82 W/(m K) at 300 K for the conductivity that its lattice would have as a glass, which is roughly the least that it could have.", "Slack's formula gives 120 W/(m K) at 300 K, for 14 atoms in the primitive cell and a Grüneisen parameter of 1.15, which is only guessed from Poisson's ratio, 0.16. No scattering of phonons was calculated."]}, "run_times": {"this_calculation": ["The learned potential PET-OMat, finite-difference Hessian to precondition DFT's relaxation, 2 runs (14 atoms): 8 to 9 s each on 4 vCPUs (AMD EPYC).", "VASP, rVV10 relaxation in a fixed cell for the elastic constants, 2 runs (14 atoms, 6×6×6 k-mesh): 74 s (2 steps) and 2.7 min (3 steps) on 16 vCPUs (AMD EPYC).", "Together these used 64 vCPU-minutes."]}}